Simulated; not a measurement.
{"formula": "TiFeRuSi", "space_group": "F-43m", "property": "point defect", "of": {"defect": "Al on Si's site"}, "method": {"name": "r²SCAN supercell at one k-point, searched from several starting structures in PBEsol, corrected for its size, and set against HSE06's band edges", "program": "VASP 6.6.1, with our DFT code for the band edges and the permittivity, and pydefect 0.10.1 for the correction", "known_error": "Twenty-four acceptors' levels were 0.26 eV from measured ones on average, and mostly too deep; formation energies were 0.5 eV off for Schottky and Frenkel pairs, nearly all in halides, and a like calculation of neutral oxygen vacancies was 0.8 eV off."}, "notes": ["Charges from +1 to −1 were calculated, in a supercell of 64 atoms whose images lie 10.1 Å apart. There, at one mean-value k-point, away from Γ, VASP relaxed seven defect structures with PBEsol, and then, with r²SCAN, the best at each charge that the defect held. A relaxation stops, often at its first step in the second functional, once it is predicted to gain under 4 meV more in the first or 8 meV in the second, and that gain is counted. One that runs out of steps may have up to 50 meV left. The size correction (after Kumagai and Oba) uses a static permittivity of 52.", "This method can miss carriers that trap themselves on low-spin Co in its oxides, so it may miss one on Fe and Ru here, and a shallow level may in truth be deep.", "Only the nearest neighbours are listed, so longer bonds may be left out. HSE06 may make the gap of a non-magnetic compound of Fe far too wide, as it does pyrite's by over 1 eV, so levels may lie nearer one edge or both than is given. The edges' error also passes into the formation energies of charged states, and of those with a shallow or localised carrier.", "The remaining notes are on the crystal's structure and ground state.", "r²SCAN puts the magnetic metals Cr, Fe and Co too low in energy beside many of their compounds, so one that has been made can seem unstable, most of all where that element is among its competing phases.", "In an intermetallic compound, boride, carbide or silicide of a transition metal, the gap in r²SCAN can be too wide as well as too narrow."], "caution": "Some of these results are doubtful; see the notes after them.", "structure": {"cell": {"a": 5.821}, "sites": [["Ti", "4a", 0, 0, 0], ["Fe", "4c", 0.25, 0.25, 0.25], ["Ru", "4d", 0.75, 0.75, 0.75], ["Si", "4b", 0.5, 0.5, 0.5]], "relaxed_in": "r²SCAN", "starting_structure": "a calculated one from the Open Quantum Materials Database"}, "values": {"host_band_gap_eV": 1.37, "stable_charges": [0, -1], "transition_levels": [{"charges": "0/-1", "above_valence_band_eV": 0.0, "below_conduction_band_eV": 1.37, "kind": "shallow acceptor"}], "formation_energy_with_fermi_level_at_valence_band_top_eV": {"0": 0.23, "-1": 0.23}, "formation_energy_with_fermi_level_in_mid_gap_eV": -0.46, "growth_for_these_energies": {"favours_the_defect": "most", "chemical_potentials_from_elements_at_0_K_eV": {"Al": -0.75, "Si": -1.22}, "in_equilibrium_with": ["the phases into which the crystal would decompose, in its place", "solid Fe₂TiSi from the Materials Project", "solid Ru₂TiSi from the Materials Project", "solid Fe₅Al (structure by analogy)", "solid Ti₃Ru₄Al (structure by analogy)", "solid TiRu₂Al₂ from our own calculations"]}}, "ground_state": {"method": "r²SCAN", "program": "our DFT code", "energy_above_hull_meV_per_atom": 39, "magnetic_order": "none"}, "notes_on_the_results": {"notes": ["Aligned by the mean electrostatic potential, HSE06's valence-band top lies 0.40 eV below r²SCAN's, and its conduction-band bottom 0.37 eV above r²SCAN's, whose gap is 0.61 eV with the supercell's settings. Unless it is said below, a deep level stays put while those edges move, so its depth changes by that edge's shift.", "The level (0/−1) is shallow: no deeper state of its hole was found by a search that began in PBEsol, and a hydrogen-like model with a calculated band mass of 0.43 free-electron masses binds it by under 0.01 eV.", "At a charge of −1, it has 4 Ru at 2.55 Å, 4 Fe at 2.55 Å and 6 Ti at 2.91 Å, where Si had 4 Fe at 2.52 Å, 4 Ru at 2.52 Å and 6 Ti at 2.91 Å.", "These energies put the crystal 39 meV per atom above its competing phases of other formulas, so it is taken as level with them, which narrows the chemical potentials' range or fixes them.", "With the Fermi level less than 1.14 eV below the conduction-band bottom its energy is below zero, so it would form until it had pushed the Fermi level back."]}, "run_times": {"this_property": ["Our DFT code, r²SCAN single point (4 atoms, 6×6×6 k-mesh): 5 s on 4 vCPUs (AMD EPYC).", "Our DFT code, HSE06 single point with band energies (4 atoms, 7×7×7 k-mesh, bands at 2 k-points): 20 s on 16 vCPUs (AMD EPYC).", "Our DFT code, r²SCAN single point with band energies (4 atoms, 7×7×7 k-mesh, bands at 4 k-points): 5 s on 4 vCPUs (AMD EPYC).", "Our DFT code, r²SCAN DFPT Γ-point phonons, permittivity and Born charges with their ground state (4 atoms, 9×9×9 k-mesh, further k-points of its own for the field's response): 31 s on 4 vCPUs (AMD EPYC).", "pydefect, finite-size charge corrections, 6 runs: 2 to 3 s each on 4 vCPUs (AMD EPYC), summing to 14 s.", "Its runs, timed or not, include those on the perfect crystal, and any on an element, but not those behind its hull of competing phases."]}}